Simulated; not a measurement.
{"formula": "Ni2VSn", "space_group": "C2/m", "property": "plasma frequency and Fermi velocity", "method": {"name": "r²SCAN", "program": "The DFT code and BoltzTraP2 26.3.1", "known_error": "In our tests on 28 metals, its plasma frequencies missed the measured ones by 13% in the median and were mostly too high, most of all in the magnets Fe and FeSn, at 1.7 and 2.6 times the measured."}, "notes": ["BoltzTraP2 interpolated the bands from 1968 irreducible k-points. The sums over the Fermi surface are at 300 K, without spin–orbit coupling. The plasma frequency is Drude's, unscreened. All electrons are taken to have one mean free path λ, which isn't calculated. Correlations that make electrons heavier are left out.", "These are the figures of the magnetic order that is given, and can change much with that order.", "The remaining notes are on the crystal's structure and ground state.", "r²SCAN can give a metal moments that are too large, or that the real one lacks, and can choose the wrong order."], "structure": {"cell": {"a": 7.55, "b": 4.149, "c": 7.574, "beta": 113.27}, "sites": [["Ni", "4i", 0.1224, 0, 0.3716], ["Ni", "4i", 0.3746, 0, 0.1251], ["V", "4i", 0.2513, 0, 0.7503], ["Sn", "2a", 0, 0, 0], ["Sn", "2d", 0, 0.5, 0.5]], "relaxed_in": "r²SCAN", "starting_structure": "a measured one from the Crystallography Open Database"}, "values": {"plasma_frequency_eV": 2.07, "rms_fermi_velocity_1e5_m_per_s": 1.97, "resistivity_times_mean_free_path_1e-16_ohm_m2": 24.3, "lowest_plasma_frequency_eV": 1.41, "highest_plasma_frequency_eV": 2.54, "resistivity_times_mean_free_path_along_best_axis_1e-16_ohm_m2": 16.6, "resistivity_times_mean_free_path_along_worst_axis_1e-16_ohm_m2": 53.4}, "ground_state": {"method": "r²SCAN", "program": "dft", "energy_above_hull_meV_per_atom": 84, "magnetic_order": "antiferromagnetic"}, "notes_on_the_results": {"notes": ["The plasma frequency is 2.54 eV along b, 2.10 at 8° from the normal to the ab plane and 1.41 at 8° from a, with a root mean square of 2.07. On their own k-mesh, these sums have 0.57 states per eV and atom at the Fermi level.", "The resistivity times λ is 16.6 × 10⁻¹⁶ Ω m² along b, 22.6 at 13° from the normal to the ab plane and 53.4 at 13° from a, with a harmonic mean of 24.3.", "The remaining notes are on the crystal's structure and ground state.", "The crystal's structure is within 0.1 Å of space group I4/mmm.", "The crystal's relaxation began in space group Fm-3m with 4 atoms in the primitive cell, and didn't keep that symmetry."]}, "run_times": {"this_property": ["r²SCAN single point with band energies, 13 runs (16 atoms, 1,024 k-points, spin-polarised): from 68 s (bands at 112 k-points) to 2.4 min (bands at 353 k-points) on 16 vCPUs (AMD EPYC), summing to 21 min.", "BoltzTraP2, band interpolation and Boltzmann transport, 4 runs (16 atoms, 20 bands): from 7 s (112 irreducible k-points) to 24 s (1,968 irreducible k-points) on 4 vCPUs (AMD EPYC), summing to 48 s.", "Together these used 5.6 vCPU-hours."]}}